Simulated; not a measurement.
{"formula": "Eu(SCN)2", "space_group": "C2/c", "property": "band gap", "method": {"name": "HSE06, without phonons or spin–orbit coupling", "program": "our DFT code", "known_error": "In our tests on three rock-salt chalcogenides of divalent europium, HSE06's gap was 1 to 1.5 eV narrower than the measured one, and we have no test on its other compounds."}, "notes": ["The least direct gap is taken within one spin.", "With divalent europium this gap depends on the code: VASP's is usually about 0.3 eV narrower than our DFT code's.", "HSE06's band edges were sought on its k-mesh, at points where the ground state's bands lie at or near their edges, and where its own levels pointed to a narrower gap. So a place that symmetry doesn't fix is usually taken from those bands, and is only rough.", "HSE06 with spin–orbit coupling isn't set up here for magnets.", "Coordinates of k are in the reciprocal axes of the conventional cell.", "The remaining notes are on the crystal's structure and ground state.", "r²SCAN can make the volume of a compound of divalent Eu 5% too small.", "r²SCAN puts europium's filled 4f states too high, so the real gap may be much wider than r²SCAN's.", "r²SCAN can choose the wrong magnetic order, or give one to a crystal that really has none."], "values": {"band_gap_eV": 2.91, "gap_type": "indirect, but nearly direct", "valence_top_at": "zone-boundary point k = (1, 0, 0)", "conduction_bottom_at": "near k = (0, 0.5, 0)", "least_direct_gap_eV": 2.92, "least_direct_gap_at": "near k = (0.96, 0, 0.19)", "band_gap_with_spin_orbit_eV": null}, "structure": {"cell": {"a": 9.819, "b": 6.549, "c": 8.029, "beta": 90.67}, "sites": [["Eu", "4e", 0, 0.0933, 0.25], ["C", "8f", 0.1178, 0.361, 0.8963], ["N", "8f", 0.0579, 0.2183, 0.9477], ["S", "8f", 0.2021, 0.4467, 0.3228]], "relaxed_in": "r²SCAN", "starting_structure": "a measured one from the Crystallography Open Database"}, "ground_state": {"method": "r²SCAN", "program": "our DFT code", "energy_above_hull_meV_per_atom": 199, "band_gap_eV": 0.97, "magnetic_order": "ferromagnetic"}, "notes_on_the_results": {"notes": ["Both edges belong to the majority spin."]}, "run_times": {"this_property": ["Our DFT code, HSE06 single point with band energies (14 atoms, 36 k-points, bands at 9 k-points, spin-polarised): 29 s on 16 vCPUs (AMD EPYC)."]}}